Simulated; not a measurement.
{"property": "energy of a planar fault", "host": "GaSb", "host_structure": "zinc-blende", "fault": "coherent twin boundary on (1 1 1)", "condition": "2×10²⁰ free electrons per cm³", "series": ["The coherent twin boundary on (1 1 1) in zinc-blende GaSb, by free carriers"], "definition": "The energy is the excess over the perfect crystal, for each unit of the fault's area. The twin is a rotated one, which keeps the crystal's polarity. The carriers have a uniform background of opposite charge in place of dopants, in the neutral crystal's lattice. The smearing weakens their binding, and a deep level can draw only on the carriers of this short cell.", "method": "r²SCAN, with plane waves and PAW, in a periodic cell of 40 atoms with no vacuum, and two boundaries in its 71 Å. The stacking defines the structure, so none was searched for. The atoms and the cell relaxed along the normal, keeping the threefold symmetry. The plane waves faded out smoothly about a cutoff of 360 eV, with Gaussian smearing of 0.1 eV, and energies are taken to zero width. It was relaxed on 12×12×1 k-points, and its energy is on 23×23×2. The DFT code's search for lower electronic states ran on each final structure, and included magnetic ones. HSE06, PBEsol and LDA repeated it as single points on r²SCAN's structures, at 300, 300 and 300 eV. The structures were scaled by 0.997 for PBEsol and 0.986 for LDA, which brings the pure host to that functional's own volume. HSE06 took the coarser mesh, and its energies add r²SCAN's change from that to the finer one. There is no spin–orbit coupling, and no vibration or temperature. Neighbours are listed out to 3.24 Å, or to 1.22 times the nearest one's distance if that is more.", "known_errors": "Against measured intrinsic, I2 and single Shockley faults in 20 semiconductors, the median error was 10% (6 mJ/m²) in r²SCAN, 11% in HSE06, 18% in PBEsol and 29% in LDA. r²SCAN missed by a factor of 1.7 to 4.6 in ZnO, where it was low, and in GaN, InN, BeO, ZnS and ZnSe, where it was high. Other stackings' energies weren't checked. Cells half as long again moved 14 faults' energies by 1.2 mJ/m² (0.5%) on average, and at most by 9 (2.5%). The effect of strain or of carriers hasn't been checked against measurements.", "fault_energy_mJ_per_m2": {"r2SCAN": 24.2, "HSE06": 21.5, "PBEsol": 22.5, "LDA": 22.8}, "agreement": "The methods agree on the sign. They span 2.7, or 12% of their mean size.", "at_the_fault_r2SCAN": {"energy_for_each_cell_of_the_plane_meV": 24.5, "area_of_that_cell_ang2": 16.28, "on_the_coarser_mesh_mJ_per_m2": 24.3, "expansion_along_the_normal_ang": 0.008, "layers_by_cubic_or_hexagonal_stacking": "ccccchccccccccchcccc", "nearest_inequivalent_atoms": [{"element": "Ga", "height_ang": -4.88, "stacking": "cubic", "neighbours_ang": "4 Sb at 2.654", "bader_charge_e": 0.37}, {"element": "Sb", "height_ang": -2.22, "stacking": "cubic", "neighbours_ang": "4 Ga at 2.655", "bader_charge_e": -0.39}, {"element": "Ga", "height_ang": -1.34, "stacking": "hexagonal", "neighbours_ang": "3 Sb at 2.656, 1 Sb at 2.672", "bader_charge_e": 0.37}, {"element": "Sb", "height_ang": 1.34, "stacking": "hexagonal", "neighbours_ang": "3 Ga at 2.656, 1 Ga at 2.672", "bader_charge_e": -0.39}, {"element": "Ga", "height_ang": 2.22, "stacking": "cubic", "neighbours_ang": "4 Sb at 2.655", "bader_charge_e": 0.37}, {"element": "Sb", "height_ang": 4.87, "stacking": "cubic", "neighbours_ang": "4 Ga at 2.654", "bader_charge_e": -0.38}]}, "perfect_crystal_r2SCAN": {"space_group": "F-43m (216)", "unstrained_cell_to_which_the_indices_refer": {"a_ang": 6.132, "b_ang": 6.132, "c_ang": 6.132, "alpha": 90.0, "beta": 90.0, "gamma": 90.0}, "bulk_modulus_at_fixed_shape_and_sites_GPa": 54, "unstrained_gap_eV": 0.42, "atoms": [{"element": "Sb", "neighbours_ang": "4 Ga at 2.655", "bader_charge_e": -0.38}, {"element": "Ga", "neighbours_ang": "4 Sb at 2.655", "bader_charge_e": 0.37}]}, "structure_r2SCAN": {"space_group": "P6_3mc (186)", "cell_ang": [[4.336, 0.0, 0.0], [2.168, 3.755, 0.0], [0.0, 0.0, 70.827]], "atoms_ang": ["Ga 0.000 0.000 -0.008", "Sb 0.000 0.000 2.648", "Ga 4.336 2.504 3.532", "Sb 4.336 2.504 6.188", "Ga 2.168 1.252 7.073", "Sb 2.168 1.252 9.728", "Ga 0.000 0.000 10.613", "Sb 0.000 0.000 13.268", "Ga 4.336 2.504 14.153", "Sb 4.336 2.504 16.805", "Ga 2.168 1.252 17.693", "Sb 2.168 1.252 20.365", "Ga 4.336 2.504 21.251", "Sb 4.336 2.504 23.903", "Ga 0.000 0.000 24.786", "Sb 0.000 0.000 27.441", "Ga 2.168 1.252 28.326", "Sb 2.168 1.252 30.981", "Ga 4.336 2.504 31.866", "Sb 4.336 2.504 34.521", "Ga 0.000 0.000 35.406", "Sb 0.000 0.000 38.061", "Ga 2.168 1.252 38.946", "Sb 2.168 1.252 41.602", "Ga 4.336 2.504 42.486", "Sb 4.336 2.504 45.142", "Ga 0.000 0.000 46.026", "Sb 0.000 0.000 48.682", "Ga 2.168 1.252 49.566", "Sb 2.168 1.252 52.219", "Ga 4.336 2.504 53.106", "Sb 4.336 2.504 55.778", "Ga 2.168 1.252 56.665", "Sb 2.168 1.252 59.316", "Ga 0.000 0.000 60.200", "Sb 0.000 0.000 62.855", "Ga 4.336 2.504 63.739", "Sb 4.336 2.504 66.395", "Ga 2.168 1.252 67.279", "Sb 2.168 1.252 69.935"]}, "notes_on_the_results": {"doubts": ["In HSE06 the DFT code warned of excitonic_instability. That is a numerical caution on a cell with little or no gap, and not a finding."]}, "run_times": ["r²SCAN relaxation of the perfect crystal, in the DFT code (2 atoms): 9 s on 8 vCPUs (AMD EPYC).", "r²SCAN relaxation of a fault, with single points of it and of the perfect crystal, in the DFT code (40 atoms): 1,334 s on 16 vCPUs (Intel Xeon 6975P-C).", "HSE06 single points on r²SCAN's structures, in the DFT code (40 atoms): 832 s on 32 vCPUs (Intel Xeon).", "PBEsol search for the perfect crystal's volume, in the DFT code (2 atoms): 5 s on 8 vCPUs (AMD EPYC).", "PBEsol single points on r²SCAN's structures, in the DFT code (40 atoms): 577 s on 16 vCPUs (AMD EPYC 9755).", "LDA search for the perfect crystal's volume, in the DFT code (2 atoms): 4 s on 8 vCPUs (AMD EPYC).", "LDA single points on r²SCAN's structures, in the DFT code (40 atoms): 597 s on 16 vCPUs (Intel Xeon 6975P-C)."]}